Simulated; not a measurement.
{"formula": "Al2(Se2O5)(SeO3)2", "space_group": "Pc", "property": "relaxed structure and formation energy", "method": {"name": "r²SCAN", "program": "dft", "known_error": "On oxides and halides in our tests, it missed measured formation enthalpies by 0.07 eV per atom and volumes by 1% on average. Its competing phases and elements may have used one too. Put on one zero, their energies agreed within 0.13 meV per atom in nine of ten, but about one magnetic run in fifty ended in another state."}, "notes": ["A learned potential took the relaxation's first steps, and DFT finished it. No distortion of lower symmetry was looked for, except any that an order of spins or orbitals brings, so the crystal may be unstable against one.", "The hull is built from a list of measured and predicted phases of these elements, in the same method. Most of those were relaxed by a learned potential and then loosely by DFT, which in a few left the potential's cell as it was.", "A label such as Al1 counts that element's sites, in the structure's order.", "The formation energy is relative to fcc Al, trigonal Se and O₂ molecules.", "Our list of phases has no other structure of this formula, so none was compared.", "The gap in r²SCAN is typically 20 to 30% too narrow, by our tests."], "structure": {"cell": {"a": 6.903, "b": 7.195, "c": 9.245, "beta": 99.07}, "sites": [["Al", "2a", 0, 0.2393, 0], ["Al", "2a", 0.3867, 0.254, 0.2319], ["Se", "2a", 0.0221, 0.4078, 0.7069], ["Se", "2a", 0.3152, 0.1232, 0.5393], ["Se", "2a", 0.5665, 0.3951, 0.941], ["Se", "2a", 0.8159, 0.1036, 0.2855], ["O", "2a", 0.1022, 0.2484, 0.5793], ["O", "2a", 0.1391, 0.3917, 0.1614], ["O", "2a", 0.156, 0.3643, 0.8697], ["O", "2a", 0.2409, 0.1217, 0.3598], ["O", "2a", 0.2406, 0.0998, 0.074], ["O", "2a", 0.4928, 0.3848, 0.3968], ["O", "2a", 0.5246, 0.3988, 0.1173], ["O", "2a", 0.57, 0.064, 0.261], ["O", "2a", 0.8151, 0.4325, 0.9654], ["O", "2a", 0.852, 0.1004, 0.1083], ["O", "2a", 0.8923, 0.1152, 0.8323]], "relaxed_in": "r²SCAN", "before_relaxation": {"source": "a guess, made by putting other elements into another crystal's structure, and relaxing or resizing it with learned potentials", "space_group": "Pc", "cell": {"a": 6.9, "b": 7.204, "c": 9.252, "beta": 99.32}, "sites": [["Al", "2a", 0, 0.2396, 0], ["Al", "2a", 0.3872, 0.2546, 0.2321], ["Se", "2a", 0.022, 0.407, 0.7064], ["Se", "2a", 0.3159, 0.1228, 0.5398], ["Se", "2a", 0.5668, 0.3939, 0.9398], ["Se", "2a", 0.8164, 0.1046, 0.2868], ["O", "2a", 0.1022, 0.2479, 0.5791], ["O", "2a", 0.1396, 0.3925, 0.1608], ["O", "2a", 0.1563, 0.3652, 0.8698], ["O", "2a", 0.2412, 0.1217, 0.3601], ["O", "2a", 0.2416, 0.1001, 0.0744], ["O", "2a", 0.4923, 0.3856, 0.3969], ["O", "2a", 0.5264, 0.396, 0.1162], ["O", "2a", 0.57, 0.0639, 0.2631], ["O", "2a", 0.8157, 0.4324, 0.9636], ["O", "2a", 0.8514, 0.1032, 0.1096], ["O", "2a", 0.8936, 0.1143, 0.8322]]}}, "values": {"formation_energy_eV_per_atom": -1.52, "energy_above_hull_meV_per_atom": 0, "cohesive_energy_eV_per_atom": 4.38, "band_gap_eV": 3.67, "gap_is_direct": false, "least_direct_gap_eV": 3.69, "density_g_per_cm3": 4.0, "volume_Å3_per_atom": 13.34, "magnetic_order": "none", "dimensions_of_bonding": 3, "is_polar": true, "nearest_neighbours_Å": {"Se–O": 1.66, "Al–O": 1.84}, "neighbours": {"Al1 and Al2": "6 O at 1.84 to 1.99 Å [AlO₆ octahedron, angles 74 to 105°]", "Se1 and Se2": "3 O at 1.66 to 1.81 Å [SeO₃ trigonal pyramid]", "Se3 and Se4": "3 O at 1.69 to 1.72 Å [SeO₃ trigonal pyramid]", "O1": "2 Se at 1.79 and 1.81 Å (143° apart)", "O2 and O5": "1 Se at 1.73 to 1.74 Å and 2 Al at 1.97 to 1.99 Å", "O3, O4, O6, O7, O8, O9, O10 and O11": "1 Se at 1.66 to 1.72 Å and 1 Al at 1.84 to 1.96 Å (Se–O–Al 111 to 138°)"}, "shortest_distances_of_other_pairs_Å": {"Al–Al": 3.15}, "lowest_mixture_of_other_formulas": [{"formula": "Al2(SeO3)3", "space_group": "P6_3/m", "share_of_atoms": 0.824, "formation_energy_eV_per_atom": -1.692, "structure_is_by_analogy": true}, {"formula": "SeO2", "space_group": "P4_2/mbc", "share_of_atoms": 0.176, "formation_energy_eV_per_atom": -0.705, "structure_is_from": "the Materials Project"}], "energy_above_that_mixture_meV_per_atom": -2}, "notes_on_the_results": {"notes": ["Through its 6 O, each Al shares an edge with 1 Al, and corners with 6 Se. Through their 3 O, Se1 and Se2 each share corners with 3 Al and 1 Se (Se–O–Se 143°). Through their 3 O, Se3 and Se4 each share corners with 3 Al.", "The relaxed crystal is itself among the listed phases, one built by analogy with a form of Al₂Te₄O₁₁.", "No moments survive from a start with parallel spins.", "The band gap is indirect, from the zone-boundary point k = (0.5, 0.5, 0) to the zone-boundary point k = (0, 0.5, 0). The least direct gap lies at the zone-boundary point k = (0, 0.5, 0). Here k is in the reciprocal axes of the conventional cell."]}, "run_times": {"relaxation_and_ground_state": ["The learned potential PET-MAD, first guess at the structure, which DFT may not use (34 atoms): 17 s on 4 vCPUs (AMD EPYC).", "r²SCAN single point, 2 runs (34 atoms): 26 s (24 k-points, spin-polarised) and 30 s (90 k-points) on 16 vCPUs (AMD EPYC).", "r²SCAN relaxation (34 atoms, 24 k-points, 7 steps): 22 s on 16 vCPUs (AMD EPYC).", "r²SCAN single point with band energies, 2 runs (34 atoms, 24 k-points): 14 s (bands at 34 k-points) and 37 s (bands at 74 k-points) on 16 vCPUs (AMD EPYC).", "Together these used 36 vCPU-minutes."]}}